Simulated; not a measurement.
{"title": "The residual resistivity of amorphous Ru50Ti50", "composition, at.%": {"Ru": 50.0, "Ti": 50.0}, "series": ["The residual resistivity of amorphous Ru–Ti"], "method": "The Kubo–Greenwood formula, summed by our own script on the levels and velocities of plane-wave PAW DFT in VASP 6.6.1, in r²SCAN, PBEsol and LDA, all on structures that PBEsol relaxed at 400 eV on 2×2×2 k-points. Each method has one self-consistent run on each cell, on 8 other inequivalent k-points, at 400 eV, with a Gaussian smearing of 0.1 eV and the PBE PAW datasets Ti_pv and Ru. The runs have no spin, and no moments were tried. A periodic cell conducts perfectly by itself, so each one's conductivity, as a mean over directions, was summed with an added scattering rate η of 0.1 to 0.5 eV (a Lorentzian's half width), and fitted to 1/(ρ + aη) + cη. The result is the cells' mean ρ, and the extrapolation is our own. The atoms are at rest, so it leaves out phonons, as well as grain boundaries, surfaces, spin–orbit coupling and localisation beyond the cell.", "structures found by": "Three glasses of 140 atoms in a cube were quenched on the learned potential PET-MAD-XS, which has no spin, with every mass set to 40 u. Each random packing was held at 4200 K for 4 ps, cooled to 1260 K at a fixed volume, in 20 ps, and then further at zero pressure. The learned potential PET-MAD relaxed its atoms, and PBEsol then relaxed those and its volume. That is a far faster quench than any real one, and a deposited film may be less dense, differently ordered, partly crystalline or of several phases.", "our tests": "We haven't tested the size of the glass's cell, or the speed of its quench.", "lab check": "This method missed its lab check on glasses. r²SCAN (or PBEsol, for one with moments) was off by a factor of 1.5 on average, where our limit for passing is 1.35, against the measured resistivities of 14 amorphous alloys of transition metals with Si, Al or N. It was too low for 12 of them, and sevenfold too low for the richest in Si. It also put two of Ti with Si in the wrong order, among three pairs that differ only in composition. All were of two elements, only one had N, and none had Cu, Ru, Rh, Ir, B, C, O or two transition metals.", "results": {"r²SCAN": {"the residual resistivity, in µΩ·cm": 167, "the same from each cell alone, µΩ·cm": [158, 167, 178], "the same from η of 0.2 to 0.6 eV, µΩ·cm": 167, "states at the Fermi level, per eV and atom": 0.75}, "PBEsol": {"the residual resistivity, in µΩ·cm": 158, "the same from each cell alone, µΩ·cm": [149, 157, 167], "the same from η of 0.2 to 0.6 eV, µΩ·cm": 157, "states at the Fermi level, per eV and atom": 0.82}, "LDA": {"the residual resistivity, in µΩ·cm": 155, "the same from each cell alone, µΩ·cm": [147, 154, 164], "the same from η of 0.2 to 0.6 eV, µΩ·cm": 154, "states at the Fermi level, per eV and atom": 0.82}}, "the methods' range, as % of their mean": 8, "each element's rough share of the states at the Fermi level within the atoms' spheres, in r²SCAN, %": {"Ru": 53, "Ti": 47}, "the relaxed cells, in PBEsol": {"density, g/cm³": 8.33, "shortest and typical distance from an atom of the first element to the nearest of the second, Å": {"Ru–Ru": [2.43, 2.7], "Ru–Ti": [2.28, 2.45], "Ti–Ti": [2.63, 2.83]}}, "the first cell": {"vectors, Å": [[12.768, 0.0, 0.0], [0.0, 12.768, 0.0], [0.0, 0.0, 12.768]], "atoms, Å": [["Ti", 6.39, 9.47, 7.07], ["Ti", 8.9, 10.29, 5.8], ["Ti", 11.25, 11.36, 8.96], ["Ti", 0.49, 5.23, 6.73], ["Ti", 2.53, 11.33, 5.02], ["Ti", 9.01, 2.39, 11.89], ["Ti", 3.24, 6.51, 2.86], ["Ti", 7.73, 4.15, 1.18], ["Ti", 6.77, 8.42, 4.49], ["Ti", 1.7, 4.73, 9.39], ["Ti", 5.03, 3.53, 0.23], ["Ti", 12.61, 7.17, 8.87], ["Ti", 11.33, 6.36, 3.04], ["Ti", 0.5, 11.08, 11.1], ["Ti", 0.02, 2.67, 8.8], ["Ti", 0.55, 11.05, 2.65], ["Ti", 10.92, 8.71, 4.86], ["Ti", 2.55, 3.8, 11.8], ["Ti", 12.53, 0.98, 2.55], ["Ti", 3.67, 9.89, 2.74], ["Ti", 0.81, 8.1, 2.48], ["Ti", 2.61, 11.32, 0.46], ["Ti", 1.03, 8.44, 6.64], ["Ti", 4.06, 7.83, 6.49], ["Ti", 9.02, 3.11, 4.64], ["Ti", 10.88, 8.9, 12.56], ["Ti", 11.16, 11.81, 6.07], ["Ti", 6.73, 11.34, 9.2], ["Ti", 7.0, 0.61, 11.07], ["Ti", 0.49, 3.68, 0.92], ["Ti", 7.9, 3.42, 7.1], ["Ti", 0.56, 8.03, 11.38], ["Ti", 6.82, 1.28, 1.04], ["Ti", 5.16, 12.5, 3.81], ["Ti", 7.21, 5.78, 3.54], ["Ti", 6.79, 11.28, 0.19], ["Ti", 2.83, 8.43, 9.17], ["Ti", 7.25, 6.09, 10.19], ["Ti", 9.24, 5.74, 5.67], ["Ti", 10.67, 4.38, 0.61], ["Ti", 4.63, 5.33, 10.58], ["Ti", 8.84, 9.99, 3.05], ["Ti", 9.57, 7.05, 8.65], ["Ti", 4.94, 12.06, 6.79], ["Ti", 4.71, 11.36, 11.2], ["Ti", 10.74, 3.65, 6.95], ["Ti", 10.8, 11.77, 1.31], ["Ti", 2.47, 1.57, 0.9], ["Ti", 3.71, 3.8, 4.48], ["Ti", 8.79, 0.25, 4.53], ["Ti", 6.75, 6.42, 7.04], ["Ti", 0.44, 2.62, 5.42], ["Ti", 6.92, 1.35, 8.51], ["Ti", 9.32, 6.82, 1.1], ["Ti", 9.56, 1.78, 2.14], ["Ti", 6.44, 2.53, 3.6], ["Ti", 2.89, 8.17, 0.42], ["Ti", 7.15, 8.39, 0.95], ["Ti", 9.84, 2.16, 9.06], ["Ti", 4.24, 4.99, 7.22], ["Ti", 2.66, 11.42, 9.04], ["Ti", 1.07, 4.83, 3.5], ["Ti", 11.42, 0.76, 10.93], ["Ti", 2.52, 0.59, 11.06], ["Ti", 4.72, 2.26, 7.01], ["Ti", 10.81, 6.37, 11.13], ["Ti", 5.44, 8.27, 11.17], ["Ti", 2.07, 0.76, 7.14], ["Ti", 8.7, 10.24, 10.83], ["Ti", 4.7, 2.62, 10.04], ["Ru", 4.14, 5.92, 0.27], ["Ru", 7.35, 8.48, 9.21], ["Ru", 11.54, 4.94, 8.9], ["Ru", 8.89, 10.14, 0.62], ["Ru", 9.09, 10.14, 8.34], ["Ru", 5.27, 7.53, 2.17], ["Ru", 6.58, 6.11, 0.04], ["Ru", 4.79, 12.18, 1.43], ["Ru", 4.74, 1.1, 12.19], ["Ru", 4.46, 1.93, 2.37], ["Ru", 12.08, 6.9, 0.69], ["Ru", 0.62, 11.34, 7.07], ["Ru", 7.0, 11.31, 4.85], ["Ru", 0.66, 0.16, 9.41], ["Ru", 9.05, 7.51, 3.78], ["Ru", 2.59, 6.65, 10.95], ["Ru", 5.11, 6.53, 4.76], ["Ru", 11.15, 9.04, 2.37], ["Ru", 7.87, 12.12, 7.19], ["Ru", 11.73, 3.3, 2.84], ["Ru", 7.9, 12.26, 2.3], ["Ru", 0.69, 2.27, 11.45], ["Ru", 4.67, 0.26, 9.2], ["Ru", 2.9, 4.09, 1.79], ["Ru", 9.09, 12.65, 9.72], ["Ru", 4.87, 9.92, 9.1], ["Ru", 11.97, 1.0, 7.28], ["Ru", 3.03, 10.0, 7.07], ["Ru", 1.61, 6.05, 0.7], ["Ru", 11.3, 9.41, 7.29], ["Ru", 8.64, 8.02, 6.57], ["Ru", 8.62, 7.78, 11.57], ["Ru", 6.77, 3.24, 11.21], ["Ru", 2.52, 5.92, 5.32], ["Ru", 6.23, 10.13, 2.62], ["Ru", 9.32, 1.3, 6.85], ["Ru", 4.81, 9.97, 5.01], ["Ru", 8.86, 5.01, 11.87], ["Ru", 2.31, 3.42, 6.81], ["Ru", 11.46, 4.63, 4.96], ["Ru", 0.25, 9.95, 4.77], ["Ru", 0.49, 12.71, 0.28], ["Ru", 11.25, 1.78, 0.43], ["Ru", 0.6, 0.18, 4.84], ["Ru", 3.4, 1.14, 5.08], ["Ru", 2.38, 6.43, 7.99], ["Ru", 6.19, 4.21, 5.5], ["Ru", 1.77, 2.29, 3.3], ["Ru", 0.47, 9.75, 0.49], ["Ru", 6.14, 4.25, 8.63], ["Ru", 0.24, 5.16, 11.38], ["Ru", 11.23, 6.76, 6.76], ["Ru", 2.48, 2.31, 9.23], ["Ru", 2.55, 8.55, 4.49], ["Ru", 2.7, 9.75, 11.22], ["Ru", 2.55, 12.58, 2.8], ["Ru", 0.2, 7.06, 4.68], ["Ru", 9.42, 4.77, 2.87], ["Ru", 8.99, 0.03, 12.57], ["Ru", 11.04, 3.44, 10.95], ["Ru", 10.95, 1.53, 4.79], ["Ru", 10.9, 11.21, 11.62], ["Ru", 4.85, 9.61, 0.37], ["Ru", 10.99, 8.8, 10.05], ["Ru", 5.1, 7.08, 8.75], ["Ru", 5.38, 4.73, 2.48], ["Ru", 8.93, 4.44, 9.28], ["Ru", 0.67, 9.68, 9.04], ["Ru", 10.9, 11.66, 3.69], ["Ru", 6.63, 1.28, 5.77]]}, "run_times": ["melting and quenching, on the learned potential PET-MAD-XS, 3 runs (140 atoms): 1,141 to 1,535 s each on 4 vCPUs (AMD EPYC).", "relaxations with the learned potential PET-MAD, and not DFT, 3 runs (140 atoms): 28 to 34 s each on 4 vCPUs (Intel Xeon).", "PBEsol relaxation, in VASP, 7 runs (140 atoms): 353 to 3,979 s each on 32 vCPUs (AMD EPYC, Intel Xeon).", "r²SCAN single point with optical matrix elements, in VASP, 3 runs (140 atoms): 1,477 to 2,399 s each on 32 vCPUs (AMD EPYC, Intel Xeon).", "PBEsol single point with optical matrix elements, in VASP, 3 runs (140 atoms): 1,186 to 1,889 s each on 32 vCPUs (AMD EPYC, Intel Xeon).", "LDA single point with optical matrix elements, in VASP, 3 runs (140 atoms): 1,113 to 1,330 s each on 32 vCPUs (AMD EPYC)."]}